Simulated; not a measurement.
{"material": "amorphous Zr₇₀Pb₃₀ oxide", "nominal_atomic_percent": {"O": 62.96, "Pb": 11.11, "Zr": 25.93}, "how_its_cells_were_made": "The learned potential PET-MAD-S 1.6 cooled 6 melts of about 100 atoms (starting temperature 4100 to 4300 K) at 91 to 95 K/ps, with its pressure corrected to DFT's, to 45% of their starting temperature, and then to 300 K in a few ps. VASP, in r²SCAN+rVV10 without spin, then relaxed each glass's atoms and volume at 0 K. Springs kept the hot anions from pairing. So fast a quench leaves more disorder than a real glass has, and the composition may really crystallise or unmix.", "cell": "Number 4 of 6. One cell's values scatter about the glass's.", "atoms_in_the_cell": {"O": 63, "Pb": 11, "Zr": 26}, "structure": {"method": "A learned potential's quench, last relaxed in r²SCAN+rVV10 by our DFT code.", "cubic_cell_side_angstrom": 11.394, "positions_angstrom": {"O": [[7.93, 6.87, 9.05], [11.11, 8.95, 10.66], [10.71, 2.63, 6.63], [6.5, 9.33, 7.63], [8.41, 9.65, 5.74], [11.28, 11.34, 8.1], [1.19, 7.82, 6.43], [10.23, 0.15, 5.65], [8.09, 3.72, 2.05], [3.66, 9.79, 7.72], [10.37, 1.5, 1.24], [10.53, 5.04, 3.86], [5.29, 10.11, 5.01], [10.54, 6.39, 8.95], [3.13, 8.82, 4.76], [10.42, 4.93, 1.24], [5.14, 0.59, 6.83], [8.69, 10.2, 9.29], [0.46, 5.32, 6.32], [8.8, 9.7, 0.56], [3.82, 0.99, 4.44], [7.45, 0.85, 4.73], [3.48, 2.71, 1.71], [1.67, 1.54, 11.37], [6.46, 7.45, 5.35], [3.21, 6.14, 7.43], [9.88, 2.35, 4.16], [1.4, 2.09, 4.98], [5.13, 3.5, 4.45], [9.49, 7.05, 0.02], [6.77, 6.79, 1.24], [4.94, 8.81, 2.06], [6.52, 10.85, 1.13], [0.44, 7.09, 1.19], [10.24, 8.66, 7.91], [0.68, 3.39, 2.78], [7.72, 3.69, 5.86], [8.69, 6.66, 6.4], [7.96, 1.64, 10.69], [7.93, 4.99, 11.15], [10.46, 8.06, 5.01], [0.13, 9.56, 2.79], [4.36, 6.33, 4.44], [2.37, 4.38, 4.87], [1.46, 6.93, 3.81], [7.12, 8.96, 3.47], [9.14, 7.7, 2.47], [6.25, 4.56, 9.4], [5.7, 11.08, 9.9], [5.32, 7.23, 8.82], [4.53, 5.92, 10.91], [5.96, 5.5, 6.99], [1.43, 10.63, 5.47], [8.16, 0.68, 7.3], [3.53, 9.24, 10.53], [4.15, 3.39, 7.28], [6.57, 8.62, 10.74], [3.46, 3.66, 9.83], [0.5, 3.99, 10.6], [2.6, 1.11, 6.96], [1.7, 6.77, 10.17], [7.67, 5.89, 3.72], [2.24, 5.08, 1.33]], "Pb": [[4.1, 1.48, 8.69], [3.03, 7.32, 0.52], [4.31, 4.74, 2.38], [8.42, 4.56, 8.84], [5.7, 1.51, 3.3], [1.54, 8.8, 8.96], [4.24, 10.68, 0.79], [11.0, 1.68, 10.49], [1.76, 1.35, 2.52], [9.21, 10.99, 3.72], [6.64, 3.16, 0.16]], "Zr": [[7.54, 11.13, 10.74], [4.39, 5.04, 8.6], [0.94, 8.82, 4.53], [5.03, 9.29, 9.15], [2.52, 6.31, 5.63], [10.02, 3.07, 2.29], [3.5, 10.72, 5.92], [0.61, 0.87, 6.46], [0.63, 5.57, 2.55], [2.34, 3.41, 0.0], [11.38, 5.94, 10.75], [0.18, 3.75, 5.05], [5.03, 8.32, 4.04], [6.7, 10.92, 6.25], [10.73, 6.9, 6.84], [6.84, 7.32, 7.34], [8.46, 7.72, 4.52], [7.09, 8.84, 1.47], [9.59, 10.51, 7.41], [8.81, 2.08, 5.89], [6.4, 5.04, 5.11], [3.4, 2.69, 5.56], [9.37, 8.3, 9.78], [8.51, 5.75, 1.69], [10.56, 8.68, 1.23], [6.41, 6.48, 10.6]]}}, "density": {"method": "The volume that VASP's r²SCAN+rVV10 gave after the learned potential's quench.", "known_error": "It was 4% from the measured density (root mean square) in 45 oxide glasses and dense films.", "g_per_cm3": 6.35}, "thermal_conductivity": {"method": "Calculated by the harmonic theory of Allen and Feldman, in r²SCAN+rVV10 without spin, by our plane-wave PAW DFT code. That relaxed the cell's atoms again at its volume, to 0.003 eV/Å, and found its force constants by perturbation theory, at 500 eV and Γ. They were interpolated to 4×4×4 wavevectors, with the long-ranged forces of the Born charges. A mode's diffusivity sums its couplings to the others by the heat flux, and we gave that sum's delta function a Gaussian's standard deviation of 1 meV, which is four spacings of the lower half of the modes. The modes have Bose–Einstein statistics, and the structure is frozen at every temperature. Anharmonicity, the long free paths of sound waves, any electrons' heat and a film's interfaces are left out.", "known_error": "It usually reads low, and it failed its check on films. For about 55 bulk oxide glasses at room temperature, it gave a median 0.8 of the measured value, and 0.65 to 1.1 for eight in ten. About a quarter of those were measured as diffusivities, which we multiplied by our own heat capacities. For 19 oxide and nitride films the median was 0.8 too, but that range was 0.5 to 1.6, and it predicted the changes between one laboratory's films no better than assuming none. In–Zn and In–Ga–Zn oxides read 0.45 to 0.75, and no oxide of Hf or Zr could be checked. Other temperatures are nearly unchecked, and the cold values can be much lower still, as Si₃N₄'s was at 100 K.", "cautions": ["Some of these results are doubtful; see the notes after them."], "at_300_k_w_per_m_k": 0.693, "along_x_y_and_z_at_300_k_w_per_m_k": [0.724, 0.641, 0.715], "by_temperature_w_per_m_k": {"100 K": 0.337, "150 K": 0.477, "200 K": 0.577, "250 K": 0.646, "300 K": 0.693, "400 K": 0.751, "500 K": 0.782, "600 K": 0.801}, "notes_on_the_results": {"cautions": ["In this cell, some interpolated modes away from Γ are imaginary, and are left out."]}}, "dielectric_response": {"method": "Perturbation theory in r²SCAN+rVV10 by our DFT code, on a shifted 2×2×2 mesh, with the ions' part from the harmonic modes at Γ. One soft mode can dominate that part in a cell.", "known_error": "These weren't themselves checked against measurements. In 356 oxide cells both constants were a median 2% above those of a method in VASP, whose static constant erred by about 25% against measured oxides. That one was 1.6 to 1.8 times too high for five of nine films with much La or Zr, and only 0.4 to 0.6 of the four highest measured constants, those of Nb₂O₅, SrTa₂O₆, LaLuO₃ and a bismuth borate.", "electronic_dielectric_constant": 4.72, "static_dielectric_constant": 33.0, "mean_born_charges_e": {"O": -2.62, "Pb": 3.04, "Zr": 5.05}}, "run_times": ["r²SCAN+rVV10 relaxation, perturbation theory with a field and Allen–Feldman sums in our DFT code (100 atoms): 832 s on 16 vCPUs (AMD EPYC)."]}